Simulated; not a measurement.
{"formula": "HfNb2Si2", "space_group": "P4/mbm", "property": "optical response and colour of a metal", "method": {"name": "r²SCAN", "program": "dft", "known_error": "In our tests on 21 metals, its reflectance near 633 nm missed the measured one by 4 percentage points in the median, but by 19 to 28 in copper, TiN and AuAl₂, and in an earlier test by 38 in VN."}, "notes": ["The spectrum is that of independent particles, without local fields or spin–orbit coupling. The free electrons' damping isn't calculated, but taken as 0.1 eV. The transitions between bands are smeared by 0.1 eV, and their lifetimes, which would smooth peaks and dips, are left out.", "A reflectance is a flat surface's at normal incidence, and the colour is that of its mirror reflection in daylight. They and ε are means over polarisations. The film is free-standing and has that mean ε, and the sunlight is AM1.5G. The sphere is far smaller than the wavelength, and a value for a range is a mean over photon energy.", "The lowest plasmon is taken as the first energy at which ε₁ rises through zero with an ε₂ under 2, or under 5 if that zero is sharp. The strongest peak of energy loss can lie far higher. Over 8 eV ε₁ often grazes zero, so the plasmon can be many eV wide, and another zero could have counted. Its energy hasn't been tested against measurement."], "structure": {"cell": {"a": 6.849, "c": 3.497}, "sites": [["Hf", "2a", 0, 0, 0], ["Nb", "4h", 0.1712, 0.6712, 0.5], ["Si", "4g", 0.3753, 0.8753, 0]], "relaxed_in": "r²SCAN", "starting_structure": "a calculated one from the Open Quantum Materials Database"}, "values": {"unscreened_plasma_energy_of_free_electrons_eV": 2.67, "least_unscreened_plasma_energy_over_polarisations_eV": 2.39, "polarisation_of_plasmon_and_onset": "along c", "lowest_plasmon_eV": 19.62, "interband_onset_eV": null, "reflectance_percent": {"450 nm": 47, "550 nm": 52, "633 nm": 53, "650 nm": 53}, "permittivity_at_633_nm": {"ε1": 4.4, "ε2": 23}, "interband_ε2": {"0.5 eV": 46, "0.75 eV": 43, "1 eV": 36, "1.25 eV": 37, "1.5 eV": 29, "2 eV": 22, "3 eV": 18, "5 eV": 13}, "colour_CIELAB": {"L*": 77, "a*": -1, "b*": 4, "C*": 4}, "sunlight_absorbed_by_an_opaque_piece_percent": 45, "daylight_through_a_10_nm_film_percent": 21, "width_of_hyperbolic_range_eV": 0.0, "absorption_of_a_small_sphere_in_water_um2_per_um3": {"400 to 700 nm": 12, "700 to 1350 nm": 4.3}, "mean_interband_ε2_from_800_to_2500_nm": 38}, "ground_state": {"method": "r²SCAN", "program": "dft", "energy_above_hull_meV_per_atom": 10, "magnetic_order": "none"}, "notes_on_the_results": {"notes": ["The free electrons' plasma energy is 2.67 eV (2.4 across c and 3.2 along c). The plasmon is given for light polarised along c, where the crystal conducts best. That polarisation's ε₁ first rises through zero at 0.49 eV, but with an ε₂ of 81 that is too damped to count as a plasmon. The lowest zero that is sharp, or has little loss, is the plasmon at 19.62 eV.", "Up to 8 eV, the mean ε₂ of the transitions between bands has a local peak of 12 at 7.2 eV. For light polarised along c, the ε₂ of the transitions between bands is already over 1 at 0.3 eV, the lowest energy that is looked at, so no onset is given. A clear window, in which it stays under 1 just above the plasmon, is looked for only where the plasmon lies under 5 eV.", "At 633 nm, depending on the polarisation, it reflects 55% across c and 49% along c, a contrast of 6 points.", "The absorption of a small sphere of it in water has no strong, clear peak between 0.5 and 5 eV, but rises to 39 μm² per μm³ by 5 eV. The sphere's plasmon needs ε₁ near −3.5 and a small ε₂.", "From 5.77 eV to 7.08 eV, ε₁ is negative for one polarisation and positive for another, and that is the widest of several such stretches. But to count as hyperbolic it has to be larger in size than ε₂ in both, and no such range is 0.05 eV wide. Within that stretch it comes nearest at 6.32 eV, where ε is 1.5 + 8.7i across c and −1.5 + 8.6i along c."]}, "run_times": {"this_property": ["r²SCAN single point with independent-particle optics (10 atoms, 350 k-points, 175-point k-mesh for the optics, 143 bands, k·p interpolation between the k-points): 81 s on 4 vCPUs (AMD EPYC)."]}}